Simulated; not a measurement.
{"material": "amorphous Ge₀.₆Al₀.₄O₁.₁N₀.₄₇ on Si", "family": "amorphous insulators on silicon, germanium and other cubic channels", "design": {"channel": "Si", "host": "Ge", "guest": "Al", "share": 0.4, "nitrogen": 0.3}, "what": "one cell of amorphous Ge₀.₆Al₀.₄O₁.₁N₀.₄₇", "formula": "Al19Ge29N23O52", "method": "Quenched from the melt with the learned potential PET-MAD, which also gave the vibrations, and relaxed with its cell in r²SCAN (our DFT code). The gap with vibrations is from one snapshot, so its difference from the gap at rest is noisy. A gap is at Γ. It passes over one filled level for every 20 anions, and up to as many empty ones that are spread over fewer than ten atoms. The optical permittivity is from r²SCAN in VASP.", "check_against_measurements": {"summary": "This method failed its check, against internal photoemission from one group on 12 channels and photoemission from seven groups on silicon. Between channels, a change in the insulator's conduction edge over the channel's valence edge was 0.68 eV off (root mean square), where 0.5 was allowed and predicting no change gives 0.70. A change of insulator was 0.69 eV off for electrons, against 0.64, and 0.87 for holes, against 0.92. Without silica, both were about twice as far off as predicting no change. Against internal photoemission, the conduction edges of insulators other than silica lay 0.5 eV too low on silicon, on average, and 0.5 eV too high on germanium. Barriers for holes were 0.7 eV too high on average, and Al₂O₃'s and HfO₂'s on silicon 0.9 to 2.3 eV too high. Nine of the alloy channels weren't compared, SiGe among them. The channel's gap, which the barrier for electrons subtracts, is unchecked, as are the density, the permittivity and the bonds.", "properties": {}}, "caveats": ["By our own rule, a cell is partly crystallised if its cations' strongest Bragg peak is over half a perfect crystal's. Glassy ones have 0.15 to 0.4 of it, and some lie between.", "The hybrid's gaps of these glasses can miss those of real films by about 2 eV either way. Silica's is 9.9 eV against a measured 8.9 (Afanas'ev and Stesmans, 2000)."], "quench_ps": 14.7, "partly_crystallised": false, "density_g_cm3": 3.451, "optical_permittivity_zz": 3.001, "gap_ev": {"r2scan": 2.713, "hse06": 3.736, "dielectric_dependent_pbe0": 5.263, "dielectric_dependent_pbe0_with_vibrations": 5.152}, "cations": {"Al": {"anions_around": 4.368, "median_bond_angstrom": 1.798}, "Ge": {"anions_around": 4.069, "median_bond_angstrom": 1.817}}, "largest_force_left_ev_angstrom": 0.024, "structure_from_learned_potential": {"lattice_angstrom": [[12.242, 0.0, 0.0], [0.0, 12.242, 0.0], [0.0, 0.0, 12.242]], "sites_fractional": [["Al", 0.4323, 0.5902, 0.8262], ["Ge", 0.542, 0.2282, 0.3612], ["O", 0.6693, 0.0298, 0.873], ["Al", 0.909, 0.7602, 0.1818], ["N", 0.9474, 0.162, 0.6478], ["N", 0.0062, 0.0222, 0.4539], ["N", 0.5457, 0.7856, 0.2976], ["Ge", 0.873, 0.1536, 0.014], ["Ge", 0.3301, 0.1592, 0.7825], ["N", 0.8297, 0.409, 0.1968], ["Ge", 0.401, 0.4625, 0.3026], ["N", 0.3238, 0.8934, 0.3101], ["Al", 0.4924, 0.3217, 0.8169], ["N", 0.0739, 0.4305, 0.8044], ["N", 0.4768, 0.1159, 0.2874], ["N", 0.2816, 0.0909, 0.4172], ["Ge", 0.7033, 0.9293, 0.7776], ["Ge", 0.1216, 0.4825, 0.9372], ["N", 0.6856, 0.6203, 0.2897], ["Ge", 0.7772, 0.9664, 0.1612], ["O", 0.446, 0.3347, 0.9628], ["O", 0.4743, 0.954, 0.4788], ["O", 0.9019, 0.5228, 0.6197], ["O", 0.817, 0.9861, 0.7075], ["Ge", 0.422, 0.836, 0.2234], ["Ge", 0.8082, 0.5402, 0.2799], ["O", 0.0973, 0.0632, 0.2694], ["O", 0.9869, 0.8502, 0.2602], ["Al", 0.3072, 0.4176, 0.5172], ["O", 0.8069, 0.4048, 0.9708], ["O", 0.5826, 0.7381, 0.5028], ["Al", 0.4719, 0.829, 0.7855], ["Ge", 0.1885, 0.3553, 0.7324], ["O", 0.1479, 0.1739, 0.5384], ["O", 0.567, 0.1795, 0.4934], ["Ge", 0.7239, 0.3026, 0.1854], ["O", 0.7417, 0.3388, 0.5456], ["N", 0.0076, 0.5065, 0.0314], ["Ge", 0.2382, 0.7082, 0.8467], ["Ge", 0.5265, 0.4589, 0.638], ["O", 0.2972, 0.6036, 0.7741], ["O", 0.5804, 0.6837, 0.0862], ["O", 0.5521, 0.3197, 0.6699], ["Al", 0.4609, 0.9666, 0.6208], ["O", 0.6303, 0.3028, 0.8894], ["Al", 0.4529, 0.6164, 0.0989], ["O", 0.3642, 0.2874, 0.5356], ["Ge", 0.9339, 0.4843, 0.7561], ["O", 0.3695, 0.8745, 0.6927], ["O", 0.6664, 0.0428, 0.2091], ["N", 0.857, 0.1896, 0.8718], ["N", 0.7695, 0.8218, 0.1681], ["O", 0.5207, 0.6896, 0.7535], ["Ge", 0.6215, 0.6977, 0.6389], ["O", 0.1657, 0.2113, 0.7506], ["Al", 0.0487, 0.8877, 0.7594], ["O", 0.3756, 0.7419, 0.1134], ["O", 0.281, 0.0455, 0.8539], ["O", 0.4531, 0.5781, 0.3665], ["Al", 0.5813, 0.868, 0.425], ["Al", 0.259, 0.9562, 0.7416], ["Al", 0.7287, 0.0699, 0.3588], ["O", 0.9087, 0.6257, 0.2261], ["Ge", 0.1372, 0.0849, 0.4083], ["N", 0.5831, 0.89, 0.6943], ["Ge", 0.7725, 0.3132, 0.8648], ["Al", 0.5306, 0.0567, 0.159], ["O", 0.9311, 0.2533, 0.4208], ["O", 0.4212, 0.5631, 0.966], ["O", 0.1935, 0.4124, 0.6062], ["O", 0.1346, 0.6373, 0.9257], ["N", 0.3979, 0.4905, 0.1599], ["O", 0.9936, 0.9476, 0.8735], ["O", 0.1819, 0.8299, 0.7971], ["N", 0.9038, 0.6096, 0.8362], ["O", 0.5004, 0.362, 0.3503], ["N", 0.7849, 0.8263, 0.8604], ["O", 0.7604, 0.7239, 0.6566], ["N", 0.9485, 0.7664, 0.0316], ["O", 0.3318, 0.3103, 0.7777], ["Ge", 0.8927, 0.8865, 0.9531], ["Ge", 0.8042, 0.3192, 0.4091], ["N", 0.8624, 0.0047, 0.0454], ["Ge", 0.6536, 0.7358, 0.1989], ["Ge", 0.8368, 0.1245, 0.7375], ["Ge", 0.3015, 0.1657, 0.5405], ["O", 0.4806, 0.9236, 0.8981], ["O", 0.3686, 0.7635, 0.8946], ["Ge", 0.9105, 0.3956, 0.0698], ["Ge", 0.7757, 0.4873, 0.5566], ["O", 0.6932, 0.9421, 0.4034], ["O", 0.8535, 0.0366, 0.2741], ["O", 0.4099, 0.5, 0.5758], ["O", 0.7762, 0.1207, 0.4892], ["O", 0.8203, 0.3932, 0.7555], ["O", 0.9738, 0.7851, 0.7023], ["O", 0.5966, 0.3383, 0.1381], ["O", 0.4967, 0.4704, 0.783], ["O", 0.2349, 0.4149, 0.9764], ["Al", 0.0878, 0.1279, 0.6646], ["Al", 0.4266, 0.8442, 0.0102], ["O", 0.5361, 0.1316, 0.0341], ["N", 0.7037, 0.2378, 0.3219], ["Ge", 0.3881, 0.0132, 0.3557], ["N", 0.4731, 0.9289, 0.1192], ["Al", 0.6481, 0.2358, 0.5957], ["O", 0.1249, 0.9898, 0.6879], ["Al", 0.5673, 0.6511, 0.3784], ["Al", 0.5632, 0.2737, 0.0185], ["Ge", 0.8559, 0.7355, 0.7629], ["Al", 0.3678, 0.4367, 0.0255], ["N", 0.3492, 0.0802, 0.6517], ["N", 0.6438, 0.5458, 0.6029], ["O", 0.4725, 0.1656, 0.8256], ["O", 0.7127, 0.1871, 0.7097], ["O", 0.9659, 0.2595, 0.0633], ["Al", 0.5361, 0.0593, 0.9071], ["N", 0.8148, 0.4693, 0.4117], ["Ge", 0.9835, 0.9799, 0.309], ["O", 0.284, 0.4349, 0.3785], ["Ge", 0.916, 0.1336, 0.5066], ["Ge", 0.9688, 0.6394, 0.9674], ["O", 0.7548, 0.2043, 0.0824]]}, "structure_after_r2scan": {"lattice_angstrom": [[12.184, 0.088, -0.142], [0.088, 12.03, 0.02], [-0.142, 0.02, 12.389]], "sites_fractional": [["Al", 0.4348, 0.5912, 0.8331], ["Ge", 0.5424, 0.2311, 0.3594], ["O", 0.6707, 0.0316, 0.8641], ["Al", 0.9058, 0.7586, 0.1803], ["N", 0.9491, 0.1589, 0.6488], ["N", 0.0094, 0.0201, 0.4528], ["N", 0.5369, 0.7907, 0.2946], ["Ge", 0.8728, 0.1524, 0.0129], ["Ge", 0.334, 0.1588, 0.7799], ["N", 0.8276, 0.4088, 0.1959], ["Ge", 0.3946, 0.4642, 0.304], ["N", 0.3116, 0.9034, 0.3064], ["Al", 0.4964, 0.3209, 0.8163], ["N", 0.0776, 0.4294, 0.8048], ["N", 0.4754, 0.1193, 0.284], ["N", 0.2812, 0.1046, 0.4136], ["Ge", 0.7049, 0.9268, 0.7742], ["Ge", 0.123, 0.4747, 0.9401], ["N", 0.6727, 0.6192, 0.2759], ["Ge", 0.7754, 0.9696, 0.1602], ["O", 0.4525, 0.3292, 0.961], ["O", 0.469, 0.9548, 0.478], ["O", 0.9029, 0.5223, 0.6184], ["O", 0.8166, 0.9835, 0.7044], ["Ge", 0.4062, 0.841, 0.2201], ["Ge", 0.8008, 0.5407, 0.2774], ["O", 0.0935, 0.0691, 0.271], ["O", 0.9851, 0.8505, 0.2566], ["Al", 0.3053, 0.4252, 0.5197], ["O", 0.811, 0.4076, 0.9688], ["O", 0.5849, 0.7398, 0.497], ["Al", 0.4758, 0.8224, 0.7888], ["Ge", 0.1942, 0.3603, 0.7323], ["O", 0.1478, 0.1733, 0.5407], ["O", 0.5673, 0.1821, 0.4909], ["Ge", 0.7233, 0.3006, 0.1856], ["O", 0.74, 0.3404, 0.544], ["N", 0.0112, 0.5018, 0.0338], ["Ge", 0.2415, 0.7024, 0.8551], ["Ge", 0.5266, 0.4655, 0.6422], ["O", 0.2964, 0.5961, 0.7806], ["O", 0.5583, 0.7077, 0.0755], ["O", 0.5525, 0.3224, 0.6696], ["Al", 0.4562, 0.9613, 0.6186], ["O", 0.6353, 0.3024, 0.8876], ["Al", 0.4397, 0.6145, 0.1026], ["O", 0.3633, 0.2929, 0.5422], ["Ge", 0.9374, 0.484, 0.7543], ["O", 0.3712, 0.8707, 0.6972], ["O", 0.6646, 0.0476, 0.2065], ["N", 0.8615, 0.1884, 0.8715], ["N", 0.7641, 0.8227, 0.165], ["O", 0.5238, 0.685, 0.7545], ["Ge", 0.6214, 0.7092, 0.6382], ["O", 0.1726, 0.2124, 0.7493], ["Al", 0.0517, 0.8874, 0.7669], ["O", 0.362, 0.7404, 0.117], ["O", 0.2924, 0.0435, 0.8547], ["O", 0.443, 0.5867, 0.3609], ["Al", 0.5765, 0.871, 0.4214], ["Al", 0.2614, 0.9514, 0.7483], ["Al", 0.7288, 0.0713, 0.3568], ["O", 0.9032, 0.6242, 0.2281], ["Ge", 0.1368, 0.0891, 0.4086], ["N", 0.5848, 0.8789, 0.6895], ["Ge", 0.7765, 0.3157, 0.863], ["Al", 0.5264, 0.0568, 0.1567], ["O", 0.9315, 0.2547, 0.4262], ["O", 0.422, 0.5562, 0.9708], ["O", 0.1924, 0.42, 0.6077], ["O", 0.1379, 0.6329, 0.9322], ["N", 0.3925, 0.485, 0.1616], ["O", 0.993, 0.9466, 0.8782], ["O", 0.1862, 0.8288, 0.8082], ["N", 0.9081, 0.6084, 0.8363], ["O", 0.5017, 0.3684, 0.3541], ["N", 0.7859, 0.824, 0.8594], ["O", 0.7644, 0.725, 0.6548], ["N", 0.9458, 0.7631, 0.034], ["O", 0.3369, 0.3128, 0.7764], ["Ge", 0.8914, 0.8849, 0.9544], ["Ge", 0.8025, 0.3206, 0.4114], ["N", 0.8603, 0.0036, 0.0462], ["Ge", 0.6427, 0.7455, 0.1953], ["Ge", 0.8395, 0.1232, 0.7376], ["Ge", 0.302, 0.1694, 0.5416], ["O", 0.5002, 0.9089, 0.9029], ["O", 0.3797, 0.7522, 0.8961], ["Ge", 0.9109, 0.3949, 0.073], ["Ge", 0.7729, 0.4912, 0.5564], ["O", 0.6892, 0.943, 0.3985], ["O", 0.852, 0.038, 0.2732], ["O", 0.4096, 0.5086, 0.5762], ["O", 0.7782, 0.1174, 0.4868], ["O", 0.823, 0.3933, 0.754], ["O", 0.9784, 0.7844, 0.7071], ["O", 0.5939, 0.3354, 0.1372], ["O", 0.4995, 0.4712, 0.7856], ["O", 0.2379, 0.4037, 0.9772], ["Al", 0.0915, 0.1285, 0.6662], ["Al", 0.4543, 0.8242, 0.0166], ["O", 0.5403, 0.1261, 0.0303], ["N", 0.704, 0.2385, 0.3216], ["Ge", 0.383, 0.0207, 0.3513], ["N", 0.4659, 0.9291, 0.1186], ["Al", 0.6465, 0.2386, 0.5952], ["O", 0.1271, 0.9886, 0.6952], ["Al", 0.5615, 0.6539, 0.3731], ["Al", 0.5741, 0.2686, 0.0153], ["Ge", 0.8593, 0.7348, 0.7625], ["Al", 0.3718, 0.4272, 0.0269], ["N", 0.3501, 0.0787, 0.6503], ["N", 0.6433, 0.5512, 0.6056], ["O", 0.4777, 0.1622, 0.8216], ["O", 0.7156, 0.189, 0.7069], ["O", 0.9652, 0.2552, 0.0684], ["Al", 0.5382, 0.0531, 0.9063], ["N", 0.8075, 0.4735, 0.4108], ["Ge", 0.984, 0.9803, 0.3093], ["O", 0.2805, 0.4362, 0.3811], ["Ge", 0.9176, 0.1306, 0.5087], ["Ge", 0.9707, 0.636, 0.9687], ["O", 0.7516, 0.2076, 0.076]]}, "run_times": ["r²SCAN and HSE06 on the channel's crystal in our DFT code (8 atoms): 26 s on 16 vCPUs (Intel Xeon).", "melt, quench and vibrations of the glass with PET-MAD, 6 runs (123 atoms): 1,290 to 2,899 s each on 4 vCPUs (AMD EPYC, Intel Xeon).", "r²SCAN relaxation of the glass in our DFT code, 6 runs (123 atoms): 88 to 394 s each on 16 vCPUs (AMD EPYC, Intel Xeon).", "levels of the glass in our DFT code, once with HSE06 and twice with dielectric-dependent PBE0, 6 runs (123 atoms): 463 to 954 s each on 16 vCPUs (AMD EPYC, Intel Xeon).", "melt and quench of the insulator on the channel with PET-MAD, 10 runs (243 atoms): 631 to 1,514 s each on 16 vCPUs (AMD EPYC, Intel Xeon).", "r²SCAN relaxation of the stack in our DFT code, 10 runs (243 atoms): 106 to 282 s each on 16 vCPUs (AMD EPYC)."]}